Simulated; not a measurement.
{"step": "TiCl4* + Al* → TiCl3* + AlCl*", "covered_by": "Al*, 24 in the cell, or 17.5 a nm²", "face": "γ-TiAl(110)", "about": "Part of a network of reactions for the thermal atomic layer deposition of TiAl on itself. The slab was cut from the crystal at rev-vdW-DF2's lattice (a = 2.808, c = 4.064 Å), and is 8.4 Å thick, with its lowest 57% of atoms held and Al outermost. Its indices are those of the usual four-atom cell, whose a is √2 times that one. In rev-vdW-DF2 it had the lowest surface energy, by only 1 to 3%, of 8 endings of 5 low-index faces that aren't polar, each in its smallest cell, at chemical potentials midway between those of the film's equilibria with its two neighbouring solids. In rev-vdW-DF2's tests of this slab with Cl, CO and an adatom, a finer k-mesh than the energies' moved an energy of adsorption by up to 0.02 eV (1.3%), a wider cell (where the site was the same) by 0.02 eV (1.4%), and more held layers by 0.09 eV (6.0%), where the percentages are of those energies' mean size. The film is taken to be this form of the crystal, though it may grow in another, or be amorphous. The clean slab has no moment in rev-vdW-DF2, but r²SCAN+rVV10 has a magnetic state that is 5 meV an atom lower, which isn't used.", "method": "Plane-wave PAW DFT in our DFT code. rev-vdW-DF2 made the structures and vibrations, from starts that learned potentials proposed, and r²SCAN+rVV10, optB88-vdW and RPBE are single points on those structures. optB88-vdW is close kin to rev-vdW-DF2, so their agreement shows little. RPBE has no dispersion, so it binds large fragments too weakly, to the slab and to each other. A star marks what is adsorbed. Energies are electronic, with no zero-point energy unless they say so. PET-MAD ran with D3 dispersion. The slab is Al48Ti36, with its lowest 48 atoms held, in a cell of 1.37 nm² by 30 Å, with a dipole correction. Its k-mesh is 2×2 shifted for structures and 3×3 for energies, which are extrapolated from a Gaussian smearing of 0.2 eV. Each energy had a search for lower electronic states. rev-vdW-DF2's also tested for a magnet, and the other methods have spin only where it found one. In a bond or a structure the slab's atoms are marked (s) and the layer's (l), and z is from the slab's highest atom under the layer alone. Atoms count as bonded within 1.22 times the sum of their covalent radii plus 0.1 Å, and hollows of different stacking aren't told apart. Wavenumbers are with the slab held still, so by the reduced mass the stretch of a bond to one of its atoms is too low, by up to about half where that atom is much the lighter. The layer is held still too, so the stretch of a heavy atom's bond to one of its light atoms can be several times too low. The layer serves as the surface. Its atoms stay near their places in the lowest arrangement found in which all touch the slab, and none of the slab's moves by over about 1.8 Å. Each energy is taken against that layer alone. Whatever the equation names is added to the whole layer. Whether such a layer would form, or last at a process's temperature, isn't tested here. Each reactant and product is at its lowest found, in a cell of its own with the whole layer. But TiCl4* was sought by landing the free molecule, so a lower form may lie behind a barrier. A path may pass through such a form, and the values still count from the given one.", "the_layer_alone_in_rev-vdW-DF2": {"copies_by_their_bonds": {"Al to 4 Al and 1 Ti": 12, "Al to 1 Al": 12}, "contacts_of_bonding_length_between_copies": {"Al–Al": 72}}, "search": "The learned potential PET-MAD began 18 scans and 40 guesses with the bonds half made, and refined the lowest. Another search began from a low pose of TiCl4* that DFT had relaxed. DFT tried only the lowest few paths, and a lower one may exist. Moves between sites are taken to be faster than the step.", "known_errors": ["Against 15 barriers of small molecules on Ru, Rh, Ir and NiAl, derived from measurements (three are those of functionals that match molecular beams, one of them RPBE), the mean absolute error was 0.41 eV (46% of the mean size) in rev-vdW-DF2, 0.50 (55%) in r²SCAN+rVV10, 0.35 (39%) in optB88-vdW and 0.16 (18%) in RPBE. On average rev-vdW-DF2 put the 7 from the gas 0.56 eV (77%) too low, the 5 splittings on the surface 0.29 eV (31%) too low and the 3 recombinations 0.28 eV (22%) too high. In rev-vdW-DF2, 29 differences between them of over 0.2 eV (0.87 on average) were 58% off, and 86% had the right sign. So rev-vdW-DF2 missed our pass mark (0.2 eV and 25%, with differences under 50% off and 85% right in sign). RPBE met it. Trends between faces are barely tested. No measured case had a halogen, a precursor or a large ligand, or was on Mo or a silicide.", "In all 26 whole reactions that were checked against tabulated enthalpies (of metal halides, carbonyls and RuO₄), all four methods put the way from the gaseous precursor to the film too far uphill, by a mean 1.6 to 1.9 eV a molecule (47% to 57% of the mean size). Their spread doesn't show this error, and how it's shared among the steps is unknown.", "That check is of clean faces. Among spectators only two values were checked, water's binding among O on Ru and CO's barrier to burning among O on Rh (with 0.44 of a layer, against the measured 0.5), and the mean absolute error was 0.18 eV (20% of the mean size) in rev-vdW-DF2, 0.33 (37%) in r²SCAN+rVV10, 0.18 (21%) in optB88-vdW and 0.27 (30%) in RPBE. These are too few for a pass.", "A lower arrangement may exist. A fragment that is no step's reactant has seldom had such a start.", "Of 161 random states and tops on covered faces, a search twice as long from another seed found one lower by over 0.1 eV for 29 (18%), by 1.12 eV at most, and only a higher one for 25. It found one for 1 of the 2 that had none.", "In 14 random cases with no spin in the narrower cells, VASP's r²SCAN+rVV10 gave the saddles' heights over their two ends within 0.008 eV of this program's on average (1.0% of their mean size), and 0.04 eV at worst."], "outcome": "The top is a saddle that was converged on DFT's forces, with a negative curvature along its mode. DFT relaxations from its two sides gave the structures before and after it. Those could stop at 0.05 eV/Å, so either may be a shelf and no true minimum.", "top_above_the_reactants_eV": {"covered": {"rev-vdW-DF2": 0.55, "r²SCAN+rVV10": 0.67, "optB88-vdW": 0.52, "RPBE": 0.4, "range": "0.27 eV, 50% of their mean size (0.15 eV without RPBE)"}, "clean": {"rev-vdW-DF2": 0.17, "r²SCAN+rVV10": 0.22, "optB88-vdW": 0.19, "RPBE": 0.29}}, "rise_of_the_top_from_the_clean_face_eV": {"rev-vdW-DF2": 1.06, "r²SCAN+rVV10": 1.02, "optB88-vdW": 1.02, "RPBE": 0.89, "range": "0.17 eV, 17% of their mean size (0.04 eV without RPBE)", "signs": "agree"}, "rates": {"about": "By transition-state theory, at kT/h over the highest in free energy of the top and the two sides, with no tunnelling, diffusion or count of equivalent paths. Where two fragments meet, a constant is per site, and is to be multiplied by both coverages. The adsorbate's atoms vibrate harmonically on a rigid slab, with imaginary modes and those under 50 cm⁻¹ raised to that, which understates the entropy of what is loosely bound. They leave out the layer's own vibrations and the entropy of its arrangements. The products apart have no energy here, so no rise to them is counted.", "°C": [200, 300, 400], "forward": {"rev-vdW-DF2_zero_point_change_to_the_top_eV": -0.02, "rev-vdW-DF2_prefactor_over_the_top_at_300_°C_per_s": "1.5e+13", "log10_rate_constant_per_s": {"rev-vdW-DF2": [7.4, 8.5, 9.2], "r²SCAN+rVV10": [6.1, 7.4, 8.3], "optB88-vdW": [7.8, 8.7, 9.4], "RPBE": [9.0, 9.8, 10.3], "range": [2.9, 2.4, 2.0], "range_without_RPBE": [1.7, 1.3, 1.1]}}}, "in_rev-vdW-DF2": {"apart": {"TiCl4*": "Ti to 5 Al; Cl to 1 Al (×4)", "Al*": "Al to 5 Al"}, "along_the_path": {"before": {"eV_against_the_top_on_the_structures_mesh": -0.34, "parting_Ti1–Cl5_Å": 2.37, "forming_Cl5–Al6_Å": 3.48, "bonded": "Ti to 5 Al; Cl to 1 Al (×4); Al to 5 Al"}, "top": {"eV_against_the_top_on_the_structures_mesh": 0.0, "parting_Ti1–Cl5_Å": 3.13, "forming_Cl5–Al6_Å": 2.26, "bonded": "Ti to 5 Al; Cl to 1 Al (×3); Al to 5 Al"}, "after": {"eV_against_the_top_on_the_structures_mesh": -0.57, "parting_Ti1–Cl5_Å": 5.25, "forming_Cl5–Al6_Å": 2.13, "bonded": "Ti to 5 Al; Cl to 1 Al (×2); Al to 5 Al"}}, "at_the_top": {"bonds_to_the_slab_Å": {"Ti1–Al(l)": [2.69, 2.83, 2.93, 3.0, 3.21], "Cl2–Al(l)": [2.3], "Cl3–Al(l)": [2.29], "Cl4–Al(l)": [2.39], "Al6–Al(l)": [2.65, 2.69, 2.78, 2.93, 3.05]}, "own_bonds_Å": {"Ti1–Cl2": 2.45, "Ti1–Cl3": 2.53, "Ti1–Cl4": 2.4, "Cl5–Al6": 2.26}, "bader_charge_e": -1.33, "bader_charges_e": {"Ti1": 1.26, "Cl2": -0.78, "Cl3": -0.79, "Cl4": -0.77, "Cl5": -0.8, "Al6": 0.55}, "work_function_eV": {"the_layer_alone": 4.44, "with_it": 4.7}, "moment_of_the_cell_μB": 0.76, "wavenumbers_cm-1": "94i 42 60 62 89 94 106 127 147 159 159 170 193 215 241 271 319 360", "structure_Å": "Ti1 0.00 0.00 4.31; Cl2 1.62 1.66 5.10; Cl3 -1.74 1.65 5.11; Cl4 -1.51 -1.70 5.07; Cl5 2.06 -1.64 6.00; Al6 3.37 -2.34 4.30; Al(l) -0.35 0.27 1.51; Al(l) -2.29 1.76 2.89; Al(l) 1.74 1.84 2.81; Al(l) -2.29 -1.29 2.85; Al(l) 1.78 -1.07 2.59; Al(l) 5.46 -3.92 2.99; Al(l) 1.85 -4.02 2.86; Al(l) 5.47 -1.03 3.02; Al(l) 3.74 -2.48 1.28"}}, "notes": ["The equation's Al* is a further atom on the whole layer, which is often bound more weakly than the layer's own, and its coverage isn't the layer's. Handing the same piece to the layer's own atoms is another step, the plain splitting."], "doubts": ["Some of these results are doubtful; see the notes after them."], "notes_on_the_results": {"doubts": ["TiCl4* has a moment, but r²SCAN+rVV10 would make the whole slab a magnet. So that method ran without spin, and its energy includes rev-vdW-DF2's change with spin, of -0.02 eV.", "The top has a moment, but r²SCAN+rVV10 would make the whole slab a magnet. So that method ran without spin, and its energy includes rev-vdW-DF2's change with spin, of -0.02 eV.", "On the clean face, past the top the new bond has formed, but the products are still joined. DFT didn't follow the rest of the way, so the barrier may be too low."]}, "run_times": ["a search for a fragment's layers with the learned potential PET-MAD (114 atoms): 3,559 s on 16 vCPUs (AMD EPYC).", "anneals by molecular dynamics, and relaxations with a learned potential, and not DFT (108 atoms): 106 s on one shared H100.", "relaxations with a learned potential, and not DFT (108 atoms): 1 s on one shared H100.", "rev-vdW-DF2 relaxation of a slab in our DFT code, 2 runs (108 atoms): 40 to 59 s each on 16 vCPUs (AMD EPYC).", "rev-vdW-DF2 single point on a slab in our DFT code, with a search for lower electronic states, 4 runs (108 to 114 atoms): 25 to 504 s each on 16 vCPUs (AMD EPYC, Intel Xeon).", "a search for a fragment's poses with the learned potential PET-MAD (113 atoms): 604 s on 16 vCPUs (Intel Xeon).", "a search for a step's saddles with the learned potential PET-MAD, 2 runs (114 atoms): 1,593 to 2,698 s each on 16 vCPUs (AMD EPYC 9755, Intel Xeon).", "rev-vdW-DF2 search for a saddle and its ends in our DFT code, with the learned potential PET-MAD choosing the steps, 2 runs (114 atoms): 1,847 to 10,840 s each on 16 vCPUs (AMD EPYC).", "r²SCAN+rVV10 single point on a slab in our DFT code, with a search for lower electronic states, 2 runs (108 to 114 atoms): 351 to 521 s each on 16 vCPUs (Intel Xeon).", "optB88-vdW single point on a slab in our DFT code, with a search for lower electronic states (108 atoms): 95 s on 16 vCPUs (Intel Xeon).", "RPBE single point on a slab in our DFT code, with a search for lower electronic states (108 atoms): 35 s on 16 vCPUs (AMD EPYC).", "rev-vdW-DF2 single point on a slab in our DFT code, with a search for lower electronic states (114 atoms): 289 s on 32 vCPUs (AMD EPYC).", "optB88-vdW single point on a slab in our DFT code, with a search for lower electronic states (114 atoms): 190 s on 32 vCPUs (AMD EPYC).", "RPBE single point on a slab in our DFT code, with a search for lower electronic states (114 atoms): 217 s on 32 vCPUs (AMD EPYC).", "rev-vdW-DF2 force constants of an adsorbate by finite differences in our DFT code (114 atoms): 869 s on 16 vCPUs (AMD EPYC)."]}